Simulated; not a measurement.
{"material": "amorphous SiO₂/largely crystalline HfO₂ with an oxide layer of 75% Ho and 25% Gd", "family": "dipole layers between amorphous silica and largely crystalline hafnia", "design": {"dopant": "Ho", "codopant": "Gd", "share": 25}, "added_cations_1e14_per_cm2": {"Gd": 1.81, "Ho": 5.44}, "method": "Learned potentials made this structure. NEP89 quenched the two films, and PET-MAD relaxed them, and then, with every mass set to 25 u, melted the middle of the stack at 5000 K, held it at 3200 K for 4.5 ps, cooled it to 1400 K in 9 ps and then to 100 K, and relaxed it. r²SCAN in VASP at 420 eV (PAW, Γ point, dipole correction) then relaxed it for up to 12 steps, towards 0.12 eV/Å. Atoms tagged 0 stayed where the potentials put them, and those tagged 2 moved as one body. A threshold shift is the vacuum step of a blank, which is the same stack with a layer of HfO₂, less this stack's. The learned potential is poor for open 4f shells, so it melted Y in place of Gd, and only the DFT relaxation tells the two apart. There Gd is trivalent, with its 4f electrons held in the core, so their levels are left out of the gap. The learned potential is poor for open 4f shells, so it melted Y in place of Ho, and only the DFT relaxation tells the two apart. There Ho is trivalent, with its 4f electrons held in the core, so their levels are left out of the gap. Our DFT code has no PAW file of Eu, Gd or Yb with 4f in the core, so VASP calculated these cells. The undoped ones are our DFT code's.", "check_against_measurements": "This method missed its check: for six elements, differences between mean shifts were 0.32 V off, where 0.25 was allowed and predicting no change gives 0.44. That supports a large change's direction, and not its size. The other quantities are unchecked. Measured with Gd alone, in other stacks: about −0.35 V from a cap of unknown dose, though +0.11 V without the gate's silicon overlayer (Caraveo-Frescas et al., Applied Physics Letters, 2012). No measured shift was compared for Ho.", "limits": "There is no silicon channel, gate metal or fixed charge, and the layer was put at the interface by hand. The potentials have no explicit long-range electrostatics. PET-MAD's energies favour large dipoles more than r²SCAN's do, so it probably exaggerates differences between layers. The slab's free faces can set its gap. The melt's height is fixed by an assumed volume for each oxide, which the added thickness mostly repeats.", "note": "This is one small glass. Its step scatters from glass to glass by 0.6 to 1.2 V, depending on the layer, so only the mean of many is a prediction. A state's shares are of its weight inside VASP's PAW spheres, and another division would give other shares.", "caution": "Some of these results are doubtful; see the notes after them.", "zero_of_the_shifts": "The blank only adds HfO₂ to HfO₂, which should shift nothing, yet its vacuum step lies 0.26 ± 0.05 V from that of the stack with no layer, for an unknown cause. So the zero of these shifts is unsure by about that much, and those from the blank were mostly more negative than the measured ones. This layer's mean shift is negative from the blank and positive from the stack with no layer, so the calculation doesn't show which way it moves a threshold.", "threshold_shift_of_all_cells_V": {"mean": -0.245, "standard_error": 0.076, "cells": 127, "mean_from_the_stack_with_no_layer": 0.015}, "r2SCAN": {"vacuum_step_hafnia_less_silica_eV": -0.011, "slab_gap_eV": 3.875, "highest_filled_state_shares": {"O": 0.94, "Si": 0.0, "Hf": 0.06, "Ho": 0.0, "Gd": 0.0}, "lowest_empty_state_shares": {"O": 0.4, "Si": 0.19, "Hf": 0.08, "Ho": 0.23, "Gd": 0.11}, "threshold_shift_V": -1.85, "largest_force_left_eV_per_angstrom": 0.105, "dopants": {"Gd": {"effective_coordination_number": 5.23, "oxygen_bond_angstrom": 2.284, "share_of_its_oxygens_on_Si": 0.55, "share_of_its_oxygens_on_Hf": 0.27}, "Ho": {"effective_coordination_number": 5.27, "oxygen_bond_angstrom": 2.252, "share_of_its_oxygens_on_Si": 0.36, "share_of_its_oxygens_on_Hf": 0.6}}, "Si_O_Si_bridges": 42, "oxygens_on_one_Si": 12, "O_O_bonds": 0}, "structure_from_the_learned_potentials": {"cell_angstrom": [10.5, 10.5, 29.0], "elements": "O O O O Si O Si O O O O O Si O O Si Si Si O Si Si O O O Si O Si O O Si O O O Si O O O O O Si Si O O Si O O O O O Si Si O O O O O O Si Si O Si O O O Si Si O O Si O O Si O Hf Hf O O O O O O O O O O O O Hf O O Hf Hf O O O Hf Hf O O Hf O Hf Hf O Hf Hf Hf Hf O O Hf O Hf O O O O O O O O O O Hf O O O O Hf Hf Hf Hf O O O O Hf O Hf O O Hf O O Ho Ho Ho Gd Ho O O O O Ho Ho O O O O O O Gd O O", "tags": "01001111001000010100011011110001001000001110110010001011111100011010110121211222221112211222122211121112112111222212111121112122211212222221211111111111111111111111", "positions_angstrom": [[7.958, 3.794, 7.571], [6.034, 8.52, 10.011], [5.118, 6.359, 5.271], [9.864, 5.05, 6.02], [2.941, 9.656, 9.518], [0.818, 2.757, 9.753], [3.038, 4.283, 11.077], [5.721, 10.39, 11.753], [9.252, 0.925, 7.722], [0.346, 1.408, 5.589], [7.256, 4.87, 11.8], [6.62, 9.999, 7.585], [1.799, 3.466, 8.533], [5.679, 4.941, 7.36], [5.818, 0.955, 5.412], [3.093, 10.145, 15.171], [1.825, 1.175, 6.267], [5.119, 8.941, 11.314], [1.164, 7.209, 6.478], [4.845, 2.131, 5.963], [5.746, 4.946, 5.727], [6.392, 3.741, 9.612], [6.39, 2.377, 11.746], [1.703, 10.051, 6.272], [0.904, 1.298, 10.53], [5.163, 7.95, 12.573], [8.361, 6.025, 11.547], [9.967, 5.467, 11.719], [5.318, 7.782, 7.6], [0.31, 5.913, 7.052], [3.46, 8.271, 5.926], [4.644, 4.487, 11.44], [8.858, 8.914, 8.751], [5.643, 9.071, 8.534], [3.491, 8.873, 10.884], [2.117, 8.838, 8.351], [7.311, 4.863, 5.262], [4.976, 3.59, 5.211], [1.847, 2.175, 7.555], [2.095, 8.552, 6.753], [9.396, 7.497, 9.302], [7.658, 10.36, 15.312], [7.703, 0.568, 10.11], [9.296, 1.217, 6.093], [2.241, 9.497, 13.928], [3.086, 3.801, 9.481], [4.357, 10.012, 8.852], [9.771, 6.56, 8.077], [8.234, 6.685, 10.091], [6.4, 3.652, 8.044], [5.002, 7.804, 6.0], [8.697, 2.614, 5.517], [0.202, 7.558, 10.319], [8.28, 0.032, 5.543], [10.218, 0.267, 10.044], [8.06, 0.697, 12.851], [2.365, 3.509, 12.291], [8.931, 0.064, 9.095], [7.012, 0.88, 11.594], [1.106, 7.193, 12.772], [6.719, 10.214, 5.948], [3.318, 1.574, 5.689], [5.481, 2.404, 7.473], [0.826, 1.19, 12.148], [8.396, 1.093, 14.503], [8.514, 4.124, 6.074], [2.234, 0.506, 9.986], [6.064, 8.851, 5.323], [6.122, 3.864, 11.176], [8.285, 7.08, 12.747], [1.253, 4.799, 7.784], [0.797, 6.445, 11.365], [6.271, 2.422, 21.966], [9.122, 9.245, 19.651], [7.736, 2.419, 23.358], [3.515, 2.812, 18.313], [10.106, 4.263, 20.195], [1.018, 5.922, 21.969], [1.019, 9.426, 21.965], [1.021, 2.425, 21.975], [8.994, 9.435, 21.768], [3.782, 7.676, 23.724], [4.695, 6.208, 14.587], [10.4, 6.548, 17.587], [9.165, 4.235, 18.004], [6.588, 4.167, 23.788], [3.746, 9.436, 21.769], [1.063, 0.531, 17.791], [5.297, 3.989, 16.427], [3.781, 4.174, 23.735], [5.158, 7.67, 22.259], [7.741, 5.919, 23.357], [2.471, 7.053, 15.795], [1.344, 7.674, 23.778], [8.997, 2.423, 21.776], [5.152, 0.672, 22.258], [3.928, 5.55, 16.306], [6.604, 8.009, 16.26], [10.473, 9.228, 17.862], [10.402, 0.675, 22.26], [5.034, 0.642, 20.139], [6.382, 7.661, 18.564], [3.776, 9.518, 19.67], [6.594, 7.67, 23.784], [3.764, 5.952, 19.574], [6.064, 10.018, 16.546], [7.741, 9.423, 23.354], [3.848, 2.473, 16.41], [9.791, 0.63, 20.046], [10.344, 2.083, 18.045], [2.491, 5.922, 23.354], [6.268, 9.421, 21.969], [2.489, 2.423, 23.363], [9.028, 4.174, 23.732], [2.63, 7.837, 19.17], [1.337, 0.672, 23.787], [1.738, 1.957, 16.488], [2.809, 4.06, 15.594], [2.294, 0.211, 19.235], [4.946, 6.254, 17.982], [9.028, 0.671, 23.733], [10.32, 7.644, 20.076], [4.926, 4.295, 20.093], [9.199, 6.007, 19.385], [6.585, 0.672, 23.784], [5.01, 9.203, 18.113], [3.779, 0.675, 23.731], [1.34, 4.176, 23.789], [10.406, 7.675, 22.256], [9.107, 2.612, 19.502], [1.558, 7.655, 17.502], [10.405, 4.171, 22.264], [7.703, 9.381, 18.118], [8.995, 5.925, 21.772], [9.033, 7.676, 23.725], [3.748, 5.92, 21.772], [2.49, 9.426, 23.353], [3.746, 2.427, 21.777], [5.153, 4.168, 22.263], [7.812, 7.626, 19.999], [6.27, 5.918, 21.972], [5.217, 2.419, 19.254], [4.979, 7.606, 20.159], [7.2, 2.65, 18.911], [1.41, 2.528, 14.029], [0.792, 3.962, 17.129], [8.826, 7.982, 16.579], [9.975, 6.024, 14.161], [6.563, 7.177, 14.236], [10.029, 8.15, 14.823], [10.034, 0.841, 14.537], [2.171, 5.72, 10.924], [2.424, 5.54, 18.025], [0.136, 9.642, 13.324], [7.548, 4.139, 16.524], [0.19, 4.153, 15.0], [3.35, 1.207, 14.789], [4.562, 9.438, 15.223], [8.103, 5.899, 15.226], [5.376, 1.298, 17.194], [7.745, 6.283, 17.943], [3.19, 7.504, 13.664], [2.239, 9.756, 16.536], [7.934, 2.508, 15.07]]}, "structure_after_r2SCAN": {"cell_angstrom": [10.5, 10.5, 29.0], "elements": "O O O O Si O Si O O O O O Si O O Si Si Si O Si Si O O O Si O Si O O Si O O O Si O O O O O Si Si O O Si O O O O O Si Si O O O O O O Si Si O Si O O O Si Si O O Si O O Si O Hf Hf O O O O O O O O O O O O Hf O O Hf Hf O O O Hf Hf O O Hf O Hf Hf O Hf Hf Hf Hf O O Hf O Hf O O O O O O O O O O Hf O O O O Hf Hf Hf Hf O O O O Hf O Hf O O Hf O O Ho Ho Ho Gd Ho O O O O Ho Ho O O O O O O Gd O O", "tags": "01001111001000010100011011110001001000001110110010001011111100011010110121211222221112211222122211121112112111222212111121112122211212222221211111111111111111111111", "positions_angstrom": [[7.958, 3.794, 7.571], [6.087, 8.547, 9.984], [5.118, 6.359, 5.271], [9.864, 5.05, 6.02], [2.936, 9.667, 9.518], [0.791, 2.772, 9.71], [3.044, 4.324, 11.028], [5.727, 10.456, 11.688], [9.252, 0.925, 7.722], [0.346, 1.408, 5.589], [7.223, 4.946, 11.806], [6.62, 9.999, 7.585], [1.799, 3.466, 8.533], [5.679, 4.941, 7.36], [5.818, 0.955, 5.412], [2.97, 10.21, 14.904], [1.825, 1.175, 6.267], [5.17, 8.994, 11.268], [1.164, 7.209, 6.478], [4.845, 2.131, 5.963], [5.746, 4.946, 5.727], [6.407, 3.743, 9.608], [6.425, 2.424, 11.743], [1.703, 10.051, 6.272], [0.884, 1.319, 10.493], [5.261, 7.964, 12.467], [8.379, 6.05, 11.517], [9.965, 5.449, 11.628], [5.318, 7.782, 7.6], [0.31, 5.913, 7.052], [3.46, 8.271, 5.926], [4.645, 4.519, 11.394], [8.858, 8.914, 8.751], [5.643, 9.071, 8.534], [3.521, 8.894, 10.878], [2.117, 8.838, 8.351], [7.311, 4.863, 5.262], [4.976, 3.59, 5.211], [1.847, 2.175, 7.555], [2.095, 8.552, 6.753], [9.37, 7.494, 9.288], [7.675, 10.358, 15.163], [7.696, 0.61, 10.048], [9.296, 1.217, 6.093], [2.121, 9.591, 13.653], [3.098, 3.799, 9.446], [4.357, 10.012, 8.852], [9.771, 6.56, 8.077], [8.202, 6.671, 10.044], [6.4, 3.652, 8.044], [5.002, 7.804, 6.0], [8.697, 2.614, 5.517], [0.185, 7.575, 10.265], [8.28, 0.032, 5.543], [10.218, 0.253, 10.026], [8.125, 0.7, 12.733], [2.329, 3.554, 12.202], [8.926, 0.059, 9.083], [7.029, 0.929, 11.538], [1.07, 7.216, 12.667], [6.719, 10.214, 5.948], [3.318, 1.574, 5.689], [5.481, 2.404, 7.473], [0.775, 1.26, 12.09], [8.399, 1.12, 14.397], [8.514, 4.124, 6.074], [2.221, 0.52, 9.959], [6.064, 8.851, 5.323], [6.127, 3.903, 11.17], [8.351, 7.163, 12.661], [1.253, 4.799, 7.784], [0.779, 6.443, 11.29], [6.142, 2.503, 21.565], [8.985, 9.322, 19.302], [7.607, 2.501, 22.958], [3.441, 2.892, 18.021], [10.042, 4.334, 19.815], [0.889, 6.003, 21.568], [0.889, 9.508, 21.565], [0.892, 2.506, 21.575], [8.865, 9.516, 21.367], [3.653, 7.757, 23.324], [4.608, 6.221, 14.359], [10.218, 6.649, 17.183], [9.102, 4.302, 17.69], [6.459, 4.249, 23.387], [3.616, 9.518, 21.369], [0.912, 0.583, 17.484], [5.195, 4.056, 16.159], [3.651, 4.255, 23.335], [5.029, 7.752, 21.858], [7.612, 6.0, 22.957], [2.302, 7.057, 15.476], [1.214, 7.756, 23.377], [8.867, 2.504, 21.376], [5.023, 0.754, 21.857], [3.777, 5.57, 16.018], [6.51, 8.05, 15.955], [10.317, 9.304, 17.545], [10.273, 0.756, 21.86], [4.912, 0.704, 19.756], [6.253, 7.691, 18.227], [3.651, 9.596, 19.293], [6.464, 7.751, 23.383], [3.607, 6.049, 19.222], [5.946, 10.06, 16.252], [7.612, 9.505, 22.954], [3.796, 2.522, 16.141], [9.703, 0.706, 19.672], [10.158, 2.109, 17.656], [2.361, 6.003, 22.954], [6.139, 9.503, 21.568], [2.36, 2.505, 22.962], [8.899, 4.255, 23.331], [2.507, 7.922, 18.778], [1.208, 0.753, 23.386], [1.688, 2.005, 16.275], [2.722, 4.064, 15.299], [2.169, 0.29, 18.899], [4.777, 6.339, 17.638], [8.898, 0.753, 23.332], [10.192, 7.715, 19.692], [4.812, 4.405, 19.736], [9.07, 6.067, 19.027], [6.456, 0.754, 23.383], [4.884, 9.247, 17.752], [3.65, 0.756, 23.331], [1.211, 4.257, 23.389], [10.276, 7.756, 21.855], [8.995, 2.69, 19.147], [1.396, 7.731, 17.148], [10.275, 4.253, 21.863], [7.533, 9.476, 17.819], [8.866, 6.006, 21.371], [8.904, 7.757, 23.324], [3.619, 6.001, 21.371], [2.36, 9.508, 22.952], [3.616, 2.508, 21.376], [5.024, 4.25, 21.862], [7.709, 7.706, 19.625], [6.14, 5.999, 21.572], [5.116, 2.526, 18.975], [4.846, 7.689, 19.787], [7.09, 2.782, 18.57], [1.352, 2.574, 13.915], [0.718, 3.96, 16.926], [8.708, 8.172, 16.296], [10.054, 6.102, 14.177], [6.535, 7.041, 14.054], [10.051, 8.31, 14.701], [10.032, 0.887, 14.457], [2.178, 5.76, 10.838], [2.257, 5.594, 17.722], [0.033, 9.726, 13.165], [7.441, 4.166, 16.315], [0.131, 4.13, 14.855], [3.256, 1.268, 14.543], [4.427, 9.481, 14.933], [8.065, 5.878, 15.036], [5.308, 1.347, 16.87], [7.536, 6.231, 17.679], [3.184, 7.619, 13.413], [2.096, 9.792, 16.249], [7.861, 2.529, 14.888]]}, "notes_on_the_results": {"known_limit": "Where our DFT code holds a lanthanide's 4f shell in the core, it uses pslibrary's PAW files with an added f projector. That projector was set by agreement with VASP, so a repeat in VASP isn't wholly independent. "}, "run_times": ["melt and quench of 2 cells with the learned potential PET-MAD, 64 runs (164 atoms): 2,476 to 5,236 s each on 4 vCPUs (AMD EPYC, Intel Xeon).", "r²SCAN relaxation in VASP, 128 runs (164 atoms): 1,748 to 6,874 s each on 16 vCPUs (AMD EPYC, Intel Xeon).", "HSE06 single point in VASP, 4 runs (164 atoms): 1,313 to 2,103 s each on 16 vCPUs (AMD EPYC, Intel Xeon)."]}